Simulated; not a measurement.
{"material": "amorphous SiO₂/largely crystalline HfO₂ with an oxide layer of 75% Sr and 25% Sc", "family": "dipole layers between amorphous silica and largely crystalline hafnia", "design": {"dopant": "Sc", "codopant": "Sr", "share": 75}, "added_cations_1e14_per_cm2": {"Sc": 1.81, "Sr": 5.44}, "method": "Learned potentials made this structure. NEP89 quenched the two films, and PET-MAD relaxed them, and then, with every mass set to 25 u, melted the middle of the stack at 5000 K, held it at 3200 K for 4.5 ps, cooled it to 1400 K in 9 ps and then to 100 K, and relaxed it. r²SCAN at 500 eV (PAW, Γ point, dipole correction) then relaxed it for up to 12 steps, towards 0.12 eV/Å. Atoms tagged 0 stayed where the potentials put them, and those tagged 2 moved as one body. The undoped stacks' and crystalline oxides' values were calculated beforehand in the DFT code, with the same PAW files. A threshold shift is the vacuum step of a blank, which is the same stack with a layer of HfO₂, less this stack's.", "check_against_measurements": "This method missed its check: for six elements, differences between mean shifts were 0.32 V off, where 0.25 was allowed and predicting no change gives 0.44. That supports a large change's direction, and not its size. The other quantities are unchecked. Measured with Sc alone, in other stacks: −0.05 V for a whole film of its oxide, with fixed charge taken out (Adachi et al., ECS Transactions 11(4), 157, 2007). Measured with Sr alone, in other stacks: the most negative of five caps of unknown dose (Kirsch et al., Applied Physics Letters, 2008), whose shifts were 0.25 to 0.6 V in size (Sivasubramani et al., VLSI Symposium 2007).", "limits": "There is no silicon channel, gate metal or fixed charge, and the layer was put at the interface by hand. The potentials have no explicit long-range electrostatics. PET-MAD's energies favour large dipoles more than r²SCAN's do, so it probably exaggerates differences between layers. The slab's free faces can set its gap. The melt's height is fixed by an assumed volume for each oxide, which the added thickness mostly repeats.", "note": "This is one small glass. Its step scatters from glass to glass by 0.6 to 1.2 V, depending on the layer, so only the mean of many is a prediction. A state's shares are as the DFT code divides it among the atoms, and another division would give other shares.", "zero_of_the_shifts": "The blank only adds HfO₂ to HfO₂, which should shift nothing, yet its vacuum step lies 0.26 ± 0.05 V from that of the stack with no layer, for an unknown cause. So the zero of these shifts is unsure by about that much, and those from the blank were mostly more negative than the measured ones.", "threshold_shift_of_all_cells_V": {"mean": -0.955, "standard_error": 0.077, "cells": 127, "mean_from_the_stack_with_no_layer": -0.691}, "r2SCAN": {"vacuum_step_hafnia_less_silica_eV": -1.097, "slab_gap_eV": 4.284, "highest_filled_state_shares": {"Si": 0.0, "O": 0.94, "Hf": 0.05, "Sr": 0.01, "Sc": 0.0}, "lowest_empty_state_shares": {"Si": 0.0, "O": 0.4, "Hf": 0.58, "Sr": 0.01, "Sc": 0.01}, "threshold_shift_V": -1.045, "largest_force_left_eV_per_angstrom": 4.359, "dopants": {"Sc": {"effective_coordination_number": 4.89, "oxygen_bond_angstrom": 2.062, "share_of_its_oxygens_on_Si": 0.2, "share_of_its_oxygens_on_Hf": 0.9}, "Sr": {"effective_coordination_number": 5.78, "oxygen_bond_angstrom": 2.572, "share_of_its_oxygens_on_Si": 0.46, "share_of_its_oxygens_on_Hf": 0.68}}, "Si_O_Si_bridges": 43, "oxygens_on_one_Si": 12, "O_O_bonds": 0}, "structure_from_the_learned_potentials": {"cell_angstrom": [10.5, 10.5, 29.0], "elements": "Si Si O O O Si O Si Si O O Si O O Si O O O O O O Si O O Si Si Si Si O O O Si O O O O Si O Si O O O O O Si O O O Si O O Si O Si O O Si O O O Si O Si O O O O O Si O Si O Hf O Hf O O O O O O O O O Hf Hf Hf Hf O O O O O O O Hf Hf Hf O O O O O Hf Hf O O O O Hf O Hf O O O Hf O Hf Hf O Hf O O Hf O O O O Hf Hf Hf O Hf O O O O O Hf O Hf O O O O O Sr O O O O Sr Sr O Sr Sc O Sr O Sc Sr", "tags": "11010011101110000100101101000010011000100000001101111100010111110011101111111111112121212122211211222122222122221212212212121221212111212111122211111111111111111", "positions_angstrom": [[6.576, 4.825, 13.1], [5.744, 7.535, 9.69], [6.332, 1.3, 5.378], [2.57, 5.243, 12.972], [5.314, 8.679, 8.585], [4.929, 1.329, 6.232], [4.247, 1.693, 12.016], [7.291, 3.476, 10.477], [1.643, 9.602, 13.667], [9.841, 3.925, 7.105], [5.679, 3.383, 10.376], [8.737, 1.137, 11.628], [0.897, 3.45, 11.617], [1.359, 10.039, 5.624], [8.41, 9.022, 7.572], [3.289, 8.158, 5.805], [5.456, 6.79, 6.601], [7.577, 4.441, 11.795], [3.045, 9.826, 7.818], [9.927, 9.384, 7.143], [4.48, 6.643, 10.239], [8.284, 3.799, 7.567], [2.205, 1.405, 10.357], [2.786, 9.354, 14.781], [10.483, 0.13, 6.27], [10.283, 7.215, 12.649], [7.74, 1.018, 6.152], [6.879, 6.454, 7.296], [4.402, 2.863, 6.312], [0.426, 1.409, 7.14], [10.231, 1.151, 10.976], [3.821, 6.833, 6.584], [3.861, 0.31, 5.541], [5.25, 3.839, 12.937], [6.083, 6.314, 13.323], [8.003, 7.577, 6.967], [0.567, 2.962, 7.531], [3.082, 6.84, 8.062], [0.842, 2.231, 10.532], [7.867, 2.301, 7.139], [8.279, 9.181, 9.164], [9.19, 0.723, 5.399], [6.716, 6.516, 8.915], [3.444, 5.372, 5.957], [4.472, 10.071, 8.591], [1.948, 3.514, 6.957], [8.701, 1.732, 13.077], [4.186, 10.305, 10.187], [2.856, 9.693, 6.187], [7.42, 4.384, 14.429], [7.765, 1.95, 10.638], [3.373, 5.796, 9.285], [6.623, 8.162, 10.903], [5.797, 3.893, 18.795], [8.104, 3.951, 9.158], [0.556, 2.949, 9.149], [3.469, 4.04, 6.907], [1.074, 8.23, 12.941], [7.447, 10.14, 6.934], [0.424, 10.419, 14.373], [4.576, 3.25, 11.569], [2.538, 10.25, 12.399], [1.802, 4.88, 11.564], [3.273, 3.981, 11.035], [3.98, 4.497, 8.412], [5.157, 0.792, 7.765], [2.0, 5.765, 10.163], [8.175, 10.1, 11.693], [3.272, 0.629, 11.255], [7.414, 4.981, 6.871], [8.153, 8.765, 10.763], [9.284, 7.822, 11.456], [9.748, 3.899, 18.342], [6.465, 1.67, 15.416], [7.852, 1.277, 19.435], [1.509, 2.614, 14.621], [4.736, 7.817, 17.774], [7.841, 7.813, 17.801], [3.735, 6.132, 15.26], [9.684, 2.62, 19.973], [1.063, 4.955, 18.463], [6.036, 5.375, 19.491], [2.567, 9.559, 23.614], [6.524, 2.902, 19.91], [2.564, 2.874, 22.088], [2.591, 4.609, 14.9], [6.064, 8.123, 22.094], [9.434, 9.167, 18.238], [4.315, 6.72, 21.608], [9.329, 5.438, 19.526], [9.566, 9.555, 23.618], [7.814, 9.242, 21.801], [2.564, 1.498, 23.56], [0.82, 2.457, 17.741], [6.214, 9.126, 15.74], [4.317, 0.209, 23.185], [0.816, 1.131, 19.43], [0.525, 1.428, 15.81], [2.565, 6.749, 23.563], [0.815, 9.242, 21.798], [0.818, 6.721, 21.607], [9.566, 0.076, 19.72], [0.815, 3.992, 21.795], [6.065, 2.875, 22.088], [7.816, 0.208, 23.186], [2.563, 4.307, 23.614], [7.813, 6.722, 21.607], [0.425, 10.396, 17.423], [4.314, 1.471, 21.604], [7.815, 5.458, 23.187], [0.817, 1.47, 21.602], [9.565, 2.874, 22.088], [8.205, 2.58, 17.938], [6.066, 4.303, 23.617], [6.064, 0.24, 19.508], [4.315, 5.458, 23.189], [7.816, 1.47, 21.603], [4.421, 6.813, 19.468], [0.816, 5.458, 23.186], [9.566, 6.745, 23.561], [7.507, 3.132, 16.059], [4.315, 3.993, 21.8], [0.254, 7.572, 17.6], [9.565, 8.124, 22.092], [2.438, 10.462, 19.439], [4.318, 9.245, 21.797], [9.565, 1.494, 23.556], [2.402, 2.54, 19.897], [2.566, 8.125, 22.091], [4.184, 0.962, 19.422], [0.816, 0.209, 23.184], [6.095, 7.95, 20.007], [2.666, 3.684, 18.152], [4.523, 2.825, 18.644], [6.064, 9.552, 23.622], [3.285, 3.307, 16.322], [9.566, 4.305, 23.615], [2.474, 7.55, 19.794], [6.095, 9.365, 17.65], [9.579, 7.967, 19.939], [0.618, 6.632, 19.469], [6.066, 1.493, 23.555], [7.816, 3.993, 21.798], [6.062, 6.744, 23.563], [4.374, 0.116, 17.537], [9.289, 2.142, 15.571], [2.536, 8.844, 17.251], [6.209, 4.178, 17.249], [8.955, 4.861, 16.712], [3.697, 5.28, 18.504], [0.339, 5.79, 12.101], [4.238, 1.127, 15.249], [9.837, 3.83, 13.557], [0.864, 5.29, 15.416], [7.998, 10.472, 14.63], [9.958, 6.417, 15.983], [7.93, 10.422, 17.725], [5.989, 6.476, 15.92], [9.516, 7.047, 14.089], [7.692, 6.697, 19.55], [3.905, 7.297, 13.151]]}, "structure_after_r2SCAN": {"cell_angstrom": [10.5, 10.5, 29.0], "elements": "Si Si O O O Si O Si Si O O Si O O Si O O O O O O Si O O Si Si Si Si O O O Si O O O O Si O Si O O O O O Si O O O Si O O Si O Si O O Si O O O Si O Si O O O O O Si O Si O Hf O Hf O O O O O O O O O Hf Hf Hf Hf O O O O O O O Hf Hf Hf O O O O O Hf Hf O O O O Hf O Hf O O O Hf O Hf Hf O Hf O O Hf O O O O Hf Hf Hf O Hf O O O O O Hf O Hf O O O O O Sr O O O O Sr Sr O Sr Sc O Sr O Sc Sr", "tags": "11010011101110000100101101000010011000100000001101111100010111110011101111111111112121212122211211222122222122221212212212121221212111212111122211111111111111111", "positions_angstrom": [[6.703, 4.675, 13.011], [5.756, 7.546, 9.682], [6.332, 1.3, 5.378], [2.725, 5.385, 12.84], [5.314, 8.679, 8.585], [4.929, 1.329, 6.232], [4.234, 1.631, 12.026], [7.344, 3.325, 10.424], [1.703, 9.507, 13.452], [9.841, 3.925, 7.105], [5.732, 3.2, 10.35], [8.849, 1.09, 11.553], [1.047, 3.398, 11.614], [1.359, 10.039, 5.624], [8.41, 9.022, 7.572], [3.289, 8.158, 5.805], [5.456, 6.79, 6.601], [7.66, 4.272, 11.722], [3.045, 9.826, 7.818], [9.927, 9.384, 7.143], [4.488, 6.658, 10.232], [8.284, 3.799, 7.567], [2.318, 1.455, 10.206], [2.939, 9.298, 14.47], [10.483, 0.13, 6.27], [10.32, 7.121, 12.559], [7.74, 1.018, 6.152], [6.879, 6.454, 7.296], [4.402, 2.863, 6.312], [0.426, 1.409, 7.14], [10.361, 1.1, 10.945], [3.821, 6.833, 6.584], [3.861, 0.31, 5.541], [5.361, 3.679, 12.926], [6.187, 6.166, 13.144], [8.003, 7.577, 6.967], [0.567, 2.962, 7.531], [3.082, 6.84, 8.062], [0.931, 2.216, 10.498], [7.867, 2.301, 7.139], [8.279, 9.181, 9.164], [9.19, 0.723, 5.399], [6.716, 6.516, 8.915], [3.444, 5.372, 5.957], [4.472, 10.071, 8.591], [1.948, 3.514, 6.957], [8.776, 1.754, 12.97], [4.257, 10.294, 10.179], [2.856, 9.693, 6.187], [7.576, 4.302, 14.332], [7.875, 1.808, 10.488], [3.393, 5.797, 9.27], [6.625, 8.181, 10.904], [5.975, 3.869, 18.558], [8.104, 3.951, 9.158], [0.556, 2.949, 9.149], [3.469, 4.04, 6.907], [1.108, 8.135, 12.773], [7.447, 10.14, 6.934], [0.498, 10.301, 14.19], [4.634, 3.167, 11.544], [2.447, 10.188, 12.144], [1.891, 4.868, 11.521], [3.384, 3.981, 11.024], [3.98, 4.497, 8.412], [5.157, 0.792, 7.765], [2.015, 5.708, 10.104], [8.323, 10.036, 11.695], [3.282, 0.623, 11.165], [7.414, 4.981, 6.871], [8.188, 8.719, 10.75], [9.286, 7.698, 11.376], [10.288, 3.76, 18.055], [6.784, 1.531, 15.342], [8.264, 1.155, 19.185], [1.953, 2.419, 14.509], [5.284, 7.589, 17.517], [8.59, 7.521, 17.4], [3.904, 6.347, 15.181], [10.239, 2.525, 19.697], [1.733, 4.856, 18.212], [6.75, 5.299, 19.222], [3.106, 9.438, 23.331], [6.731, 2.788, 19.671], [3.104, 2.754, 21.806], [2.861, 4.776, 14.752], [6.604, 8.003, 21.811], [9.944, 9.052, 17.964], [4.855, 6.6, 21.325], [9.955, 5.316, 19.223], [10.106, 9.434, 23.336], [8.354, 9.122, 21.519], [3.104, 1.378, 23.278], [1.355, 2.32, 17.497], [6.62, 8.925, 15.47], [4.857, 0.089, 22.903], [1.298, 0.969, 19.197], [0.862, 1.277, 15.607], [3.105, 6.628, 23.281], [1.355, 9.121, 21.516], [1.358, 6.601, 21.324], [10.007, -0.019, 19.443], [1.354, 3.872, 21.513], [6.605, 2.755, 21.806], [8.356, 0.087, 22.904], [3.102, 4.186, 23.332], [8.353, 6.602, 21.325], [0.916, 10.273, 17.176], [4.854, 1.35, 21.322], [8.355, 5.338, 22.904], [1.357, 1.35, 21.32], [10.105, 2.754, 21.805], [8.638, 2.506, 17.781], [6.606, 4.183, 23.335], [6.53, 0.081, 19.211], [4.854, 5.338, 22.907], [8.356, 1.35, 21.321], [5.088, 6.628, 19.238], [1.356, 5.337, 22.904], [10.105, 6.625, 23.279], [7.81, 3.02, 15.955], [4.855, 3.872, 21.518], [0.818, 7.47, 17.367], [10.105, 8.004, 21.81], [2.895, 10.295, 19.229], [4.858, 9.124, 21.514], [10.105, 1.374, 23.274], [2.958, 2.361, 19.639], [3.106, 8.004, 21.809], [4.641, 0.816, 19.166], [1.356, 0.089, 22.902], [6.654, 7.841, 19.712], [3.151, 3.467, 17.903], [4.98, 2.425, 18.056], [6.604, 9.432, 23.34], [3.727, 3.49, 16.03], [10.106, 4.184, 23.333], [3.095, 7.275, 19.462], [6.459, 9.282, 17.353], [10.122, 7.865, 19.667], [1.185, 6.537, 19.185], [6.606, 1.372, 23.273], [8.356, 3.872, 21.516], [6.602, 6.623, 23.281], [4.742, -0.136, 17.258], [9.664, 2.102, 15.429], [3.062, 8.529, 16.814], [6.543, 4.126, 17.028], [9.331, 4.697, 16.503], [4.629, 4.697, 18.662], [0.395, 5.696, 12.044], [4.508, 1.328, 14.995], [10.029, 3.799, 13.553], [1.084, 5.25, 15.251], [8.333, 10.369, 14.492], [10.139, 6.397, 15.908], [8.369, 10.228, 17.447], [6.412, 6.375, 15.637], [9.581, 6.974, 14.008], [8.298, 6.549, 19.249], [4.15, 7.405, 12.98]]}, "run_times": ["melt and quench of 2 cells with the learned potential PET-MAD, 64 runs (161 atoms): 1,983 to 5,101 s each on 4 vCPUs (AMD EPYC, Intel Xeon).", "r²SCAN relaxation, 127 runs (161 atoms): 94 to 748 s each on 16 vCPUs (AMD EPYC, Intel Xeon).", "HSE06 single point, 4 runs (161 atoms): 388 to 964 s each on 16 vCPUs (AMD EPYC, Intel Xeon)."]}